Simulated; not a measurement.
{"formula": "La2PdO4", "space_group": "I4/mmm", "property": "optical response and colour of a metal", "method": {"name": "r²SCAN", "program": "dft", "known_error": "In our tests on 21 metals, its reflectance near 633 nm missed the measured one by 4 percentage points in the median, but by 19 to 28 in copper, TiN and AuAl₂, and in an earlier test by 38 in VN."}, "notes": ["The spectrum is that of independent particles, without local fields or spin–orbit coupling. The free electrons' damping isn't calculated, but taken as 0.1 eV. The transitions between bands are smeared by 0.1 eV, and their lifetimes, which would smooth peaks and dips, are left out.", "A reflectance is a flat surface's at normal incidence, and the colour is that of its mirror reflection in daylight. They and ε are means over polarisations. The film is free-standing and has that mean ε, and the sunlight is AM1.5G. The sphere is far smaller than the wavelength, and a value for a range is a mean over photon energy. The dip is the lowest clear local minimum from 390 to 750 nm, and its place is only rough.", "r²SCAN misplaces the f levels of La, so the transitions from or to them are unreliable.", "The lowest plasmon is taken as the first energy at which ε₁ rises through zero with an ε₂ under 2, or under 5 if that zero is sharp. The strongest peak of energy loss can lie far higher.", "The remaining notes are on the crystal's structure and ground state.", "A real form can lie above another if it is made at high pressure or temperature. DFT can also misrank two forms, as r²SCAN puts rutile above anatase, and hcp Co above bcc."], "caution": "The crystal's structure or ground state is in some doubt; see the notes after the results.", "structure": {"cell": {"a": 4.064, "c": 12.59}, "sites": [["La", "4e", 0, 0, 0.3493], ["Pd", "2a", 0, 0, 0], ["O", "4c", 0, 0.5, 0], ["O", "4d", 0, 0.5, 0.25]], "relaxed_in": "r²SCAN", "starting_structure": "a measured one from the Crystallography Open Database"}, "values": {"unscreened_plasma_energy_of_free_electrons_eV": 2.07, "least_unscreened_plasma_energy_over_polarisations_eV": 0.08, "polarisation_of_plasmon_and_onset": "across c", "lowest_plasmon_eV": 0.95, "interband_onset_eV": 1.25, "width_of_clear_window_above_plasmon_eV": 0.3, "reflectance_percent": {"450 nm": 16, "550 nm": 14, "633 nm": 12, "650 nm": 12}, "permittivity_at_633_nm": {"ε1": 4.0, "ε2": 1.0}, "dip_in_reflectance": {"wavelength_nm": 650, "reflectance_percent": 12}, "interband_ε2": {"0.5 eV": 0.07, "0.75 eV": 0.04, "1 eV": 0.19, "1.25 eV": 0.85, "1.5 eV": 2.0, "2 eV": 0.92, "3 eV": 0.96, "5 eV": 3.2}, "colour_CIELAB": {"L*": 44, "a*": -1, "b*": -6, "C*": 6}, "sunlight_absorbed_by_an_opaque_piece_percent": 81, "daylight_through_a_10_nm_film_percent": 88, "width_of_hyperbolic_range_eV": 0.59, "absorption_of_a_small_sphere_in_water_um2_per_um3": {"400 to 700 nm": 3.4, "700 to 1350 nm": 4.1}, "mean_interband_ε2_from_800_to_2500_nm": 0.56}, "ground_state": {"method": "r²SCAN", "program": "dft", "energy_above_hull_meV_per_atom": 43, "magnetic_order": "none"}, "notes_on_the_results": {"notes": ["The free electrons' plasma energy is 2.07 eV (2.5 across c and 0.1 along c). The plasmon is given for light polarised across c, where the crystal conducts best. With the transitions between bands, the lowest plasmon lies at 0.95 eV, where that polarisation's ε₁ rises through zero and ε₂, with the free electrons' part, is 0.89. By axis, the lowest plasmons are: 0.95 eV across c and none under 8 eV along c.", "Up to 8 eV, the mean ε₂ of the transitions between bands has local peaks of 2.4 at 1.6 eV, 5.3 at 4.6 eV and 5.0 at 6.2 eV. For light polarised across c, the ε₂ of the transitions between bands first reaches 1 at 1.25 eV. It stays under 1 from the plasmon up to 1.25 eV, which is a clear window of 0.30 eV.", "At 633 nm, depending on the polarisation, it reflects 11% across c and 15% along c, a contrast of 4 points.", "Between 0.5 and 5 eV, a small sphere of it in water absorbs with its most prominent peak at 0.79 eV, where its cross-section for each volume is 42 μm² per μm³ and ε is −3.4 + 1.3i for the polarisation that absorbs most. The sphere's plasmon needs ε₁ near −3.5 and a small ε₂.", "From 0.3 eV, the lowest energy that is looked at, to 0.89 eV the crystal is hyperbolic: ε₁ is negative for one polarisation and positive for another, and in both larger in size than ε₂. The loss matters least at 0.56 eV, where ε is −13 + 3.6i across c and 4.9 + 0.01i along c. Its upper end is set by the negative ε₁, where ε is −0.87 + 0.96i across c.", "The remaining notes are on the crystal's structure and ground state.", "Another structure of this formula, one from Alexandria in space group Cmce, lies 18 meV per atom below the crystal."]}, "run_times": {"this_property": ["r²SCAN single point with independent-particle optics (7 atoms, 576 k-points, 62 empty bands): 16 min on 4 vCPUs (Intel Xeon)."]}}